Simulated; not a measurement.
{"formula": "Cu3AsTe4", "space_group": "I-42m", "property": "band gap", "method": {"name": "HSE06, without phonons or spin–orbit coupling, but for the values that name the coupling", "program": "dft", "known_error": "In our tests HSE06 closed several narrow gaps, of up to 0.3 eV, and an optical one of 0.75 eV. A zero can also be false where the real crystal has a lower symmetry."}, "notes": ["The calculation keeps the crystal's symmetry, so it could miss a gap that needs orbitals or charges to order, or atoms to pair.", "The remaining notes are on the crystal's structure and ground state.", "r²SCAN+rVV10 puts Cu's and Ag's filled d levels too high, so such a compound's gap is typically 0.6 to 1.1 eV too narrow, and can close."], "structure": {"cell": {"a": 5.956, "c": 11.759}, "sites": [["Cu", "2a", 0, 0, 0], ["Cu", "4d", 0, 0.5, 0.25], ["As", "2b", 0, 0, 0.5], ["Te", "8i", 0.24, 0.24, 0.132]], "relaxed_in": "r²SCAN+rVV10", "starting_structure": "a calculated one from the Alexandria database"}, "values": {"band_gap_eV": 0.0, "band_gap_with_spin_orbit_eV": 0.0}, "ground_state": {"method": "r²SCAN+rVV10", "program": "dft", "energy_above_hull_meV_per_atom": 13, "band_gap_eV": 0.0, "band_gap_with_spin_orbit_eV": 0.0, "magnetic_order": "none"}, "notes_on_the_results": {"notes": ["The valence and conduction bands overlap, by at least 0.58 eV.", "When HSE06 is made self-consistent with spin–orbit coupling, any gap is still under 0.05 eV.", "The remaining notes are on the crystal's structure and ground state.", "An estimate puts this formula's other structure higher. It rests on a stored DFT result in the DFT code's r²SCAN, shifted by a fit to the scale of the DFT code's r²SCAN+rVV10. Only the shift depends on a structure that a learned potential relaxed."]}, "run_times": {"this_property": ["HSE06 single point with band energies (8 atoms, 75 k-points, bands at 6 k-points): 64 s on 16 vCPUs (AMD EPYC).", "HSE06 single point (8 atoms, 75 k-points): 28 s on 16 vCPUs (AMD EPYC).", "HSE06+SOC single point with band energies (8 atoms, 75 k-points, bands at 2 k-points): 4.0 min on 32 vCPUs (AMD EPYC).", "Together these used 2.5 vCPU-hours."]}}